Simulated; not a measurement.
{"material": "A free film of rutile (P4₂/mnm) TiO2 with (110) faces, 6 layers of cations thick, in a 2×1 cell, at its crystal's own lattice, bare, doped with 1 × (1 Y for Ti and 1 interstitial H) in the cell", "series": ["A free film of rutile (P4₂/mnm) TiO2 with (110) faces, 6 layers of cations thick, in a 2×1 cell, at its crystal's own lattice, bare, doped with 1 × (a dopant's neutral group) in the cell. What changes is the dopant.", "A free film of TiO2, 6 layers of cations thick, with 4 in each, at its crystal's own lattice, doped with 1 × (1 Y for Ti and 1 interstitial H) in the cell. What changes is the phase and its face."], "method": "Plane-wave PAW DFT in VASP 6.6.1, with static nuclei and a 600 eV cutoff, on a neutral periodic film of Ti23YO48H with 14 Å of vacuum and a dipole correction. It was cut from the crystal's r²SCAN+rVV10 structure (indexed on a cell of 4.584, 4.584 and 2.951 Å at 90.0°, 90.0° and 90.0°), with a face of 5.901 × 6.483 Å at 90.0°. Energies are on a 2×1 k-mesh that is shifted off Γ. Levels are on a 2×2 one with Γ, which can miss a band's edge, and so are HSE06's energies, as differences from r²SCAN+rVV10's. One-shot HSE06 is HSE06's energy and levels on r²SCAN+rVV10's orbitals, without self-consistency. There is no vibrational energy, substrate or electrode. The cell has 24 cation sites, 4 in each layer, so the dopants aren't dilute. At each depth the learned potential PET-MAD, with an electrostatic term of ours, searched their sites and surroundings, from the undoped film's r²SCAN+rVV10 structure. The dopants stay in the named layers of cations, or for an anion beside them, and anything that only balances their charge may lie about a layer further. The middle is only 2 layers under a face's, so it isn't the bulk. It is both central layers, which dopants may share, so the sign of the vacuum's step there can depend on which the search took. r²SCAN+rVV10 relaxed the lowest few, with every atom free and steps from PET-MAD, and the other functionals' values are single points on the lowest that keeps the phase, or failing that the lowest. For the solution energy the undoped film takes up 1 cation of bixbyite Y2O3 and 0.5 H2O and gives off 1 cation of rutile TiO2, with molecules as free ones at 0 K. By our own mark, a doped film keeps its phase if the bonds of the half of its cations that lie furthest from the dopants are, as vectors, within 0.16 Å of the undoped film's on average.", "known_errors": ["r²SCAN+rVV10's segregation energies, against 4 estimated from annealed surfaces (Y in ZrO2 and Al2O3, Ca in MgO and Mg in Al2O3): 143% off on average (our mark is 50%), and 3 are too large in size; 4 of 4 have the right sign. This missed our marks. Their trends across dopants, and the solution energies, are unchecked.", "The crystals' ionisation energies in HSE06, one-shot or self-consistent, against 9 from photoemission on oxides and GaN: 7% off on average (our mark is 10%), and 3 are too large in size; the changes between them are 71% off (mark 50%), and 24 of 27 go the right way. This missed our marks.", "A search with twice the effort, from another seed, found a lower form, by over 0.05 eV a cell, in 3 of 35 of the dopants' depths that keep their phase. The largest gain was 1.05 eV a cell, or 70% of their mean solution energy.", "In PBEsol, Quantum ESPRESSO's energies for each area differ from VASP's by 1.1% on average, in 82 of our bare films.", "On average over the 83 of our bare TiO2 films that had both, one-shot HSE06 differs from self-consistent HSE06 by 1.2% in the energy for each area, -0.04 eV (-0.4%) in the ionisation energy and +0.40 eV (+10.1%) in the gap.", "All these functionals put the anatase, brookite and α-PbO₂-type crystals under rutile, but calorimetry has the first two 27 and 7 meV per cation over it (Ranade et al., 2002), so comparisons of TiO2's phases are biased against rutile.", "A dopant's own empty level may be further off. One-shot gaps are wider than self-consistent ones by 10% in TiO2, 32% in CeO2, and within 5% of them in our other compounds that had both.", "A doped film often has several nearly tied forms, and which is lowest can change the vacuum's step by 1 eV, or as much as its whole size."], "thickness_at_the_crystal's_density_nm": 1.94, "segregation_energy_eV_per_Y": {"about": "The film's energy with the dopants there, over that with them in its middle.", "in the top layer": {"r²SCAN+rVV10": -0.681, "r²SCAN": -0.598, "PBEsol": -0.523, "LDA": -0.668, "one-shot HSE06": -0.566, "methods_agree_on_the_sign": "yes"}, "in the second layer": {"r²SCAN+rVV10": -0.164, "r²SCAN": -0.198, "PBEsol": -0.166, "LDA": -0.062, "one-shot HSE06": -0.192, "methods_agree_on_the_sign": "yes"}}, "about_the_edges": "Against the vacuum beside each face. The film's own edges are its last filled and first empty levels, wherever in the film they lie.", "the_undoped_film's_own_edges_eV": {"r²SCAN+rVV10": {"top": {"ionisation_energy": 7.62, "electron_affinity": 5.25}, "bottom": {"ionisation_energy": 7.62, "electron_affinity": 5.26}, "gap": 2.36}, "one-shot HSE06": {"top": {"ionisation_energy": 8.31, "electron_affinity": 4.34}, "bottom": {"ionisation_energy": 8.31, "electron_affinity": 4.35}, "gap": 3.97}}, "about_the_sites": "Coordinations are Hoppe's effective ones, with their weighted bond lengths, and charges are Bader's.", "with_the_dopants": {"in the top layer": {"search": "PET-MAD relaxed 583 starts, of which 0 left the phase, and r²SCAN+rVV10 relaxed 3. Of PET-MAD's starts, 2 came from the forms that like dopants or hosts take. The others ended +0.11 and +0.31 eV from this one.", "r²SCAN+rVV10_change_in_the_bonds_far_from_them_A": 0.01, "that_change_in_each_layer_from_the_top_A": [0.23, 0.08, 0.04, 0.02, 0.01, 0.0], "solution_energy_eV_per_Y": {"r²SCAN+rVV10": 0.082, "r²SCAN": 0.225, "PBEsol": 0.141, "LDA": -0.298, "one-shot HSE06": 0.268, "methods_agree_on_the_sign": "no"}, "change_from_the_undoped_film_in_the_top's_vacuum_over_the_bottom's_eV": {"r²SCAN+rVV10": -1.24, "r²SCAN": -1.24, "PBEsol": -1.2, "LDA": -1.21}, "the_film's_own_edges_eV": {"r²SCAN+rVV10": {"top": {"ionisation_energy": 6.38, "electron_affinity": 4.03}, "bottom": {"ionisation_energy": 7.62, "electron_affinity": 5.28}, "gap": 2.35}, "one-shot HSE06": {"top": {"ionisation_energy": 7.07, "electron_affinity": 3.13}, "bottom": {"ionisation_energy": 8.31, "electron_affinity": 4.38}, "gap": 3.94}}, "r²SCAN+rVV10_sites": [{"what": "Y", "depth_under_the_top_layer_A": 0.01, "coordination": 5.0, "bond_A": 2.144, "bader_charge_e": 2.22}, {"what": "H", "depth_under_the_top_layer_A": -1.91, "distances_to_those_before_A": [4.26]}]}, "in the second layer": {"search": "PET-MAD relaxed 574 starts, of which 0 left the phase, and r²SCAN+rVV10 relaxed 2. Of PET-MAD's starts, 2 came from the forms that like dopants or hosts take. The others ended +0.02 eV from this one.", "r²SCAN+rVV10_change_in_the_bonds_far_from_them_A": 0.01, "that_change_in_each_layer_from_the_top_A": [0.11, 0.28, 0.06, 0.03, 0.01, 0.01], "solution_energy_eV_per_Y": {"r²SCAN+rVV10": 0.599, "r²SCAN": 0.626, "PBEsol": 0.498, "LDA": 0.308, "one-shot HSE06": 0.642, "methods_agree_on_the_sign": "yes"}, "change_from_the_undoped_film_in_the_top's_vacuum_over_the_bottom's_eV": {"r²SCAN+rVV10": 0.19, "r²SCAN": 0.2, "PBEsol": 0.22, "LDA": 0.22}, "the_film's_own_edges_eV": {"r²SCAN+rVV10": {"top": {"ionisation_energy": 7.77, "electron_affinity": 5.43}, "bottom": {"ionisation_energy": 7.58, "electron_affinity": 5.24}, "gap": 2.34}, "one-shot HSE06": {"top": {"ionisation_energy": 8.46, "electron_affinity": 4.51}, "bottom": {"ionisation_energy": 8.27, "electron_affinity": 4.33}, "gap": 3.94}}, "r²SCAN+rVV10_sites": [{"what": "Y", "depth_under_the_top_layer_A": 3.63, "coordination": 5.6, "bond_A": 2.174, "bader_charge_e": 2.23}, {"what": "H", "depth_under_the_top_layer_A": 1.49, "distances_to_those_before_A": [2.53]}]}, "in the middle": {"search": "PET-MAD relaxed 604 starts, of which 0 left the phase, and r²SCAN+rVV10 relaxed 3. Of PET-MAD's starts, 2 came from the forms that like dopants or hosts take. The others ended +0.07 and +0.16 eV from this one.", "r²SCAN+rVV10_change_in_the_bonds_far_from_them_A": 0.02, "that_change_in_each_layer_from_the_top_A": [0.0, 0.02, 0.07, 0.23, 0.07, 0.02], "solution_energy_eV_per_Y": {"r²SCAN+rVV10": 0.763, "r²SCAN": 0.824, "PBEsol": 0.664, "LDA": 0.37, "one-shot HSE06": 0.834, "methods_agree_on_the_sign": "yes"}, "change_from_the_undoped_film_in_the_top's_vacuum_over_the_bottom's_eV": {"r²SCAN+rVV10": 0.44, "r²SCAN": 0.45, "PBEsol": 0.42, "LDA": 0.42}, "the_film's_own_edges_eV": {"r²SCAN+rVV10": {"top": {"ionisation_energy": 7.72, "electron_affinity": 5.61}, "bottom": {"ionisation_energy": 7.28, "electron_affinity": 5.17}, "gap": 2.12}, "one-shot HSE06": {"top": {"ionisation_energy": 8.41, "electron_affinity": 4.69}, "bottom": {"ionisation_energy": 7.97, "electron_affinity": 4.25}, "gap": 3.72}}, "r²SCAN+rVV10_sites": [{"what": "Y", "depth_under_the_top_layer_A": 9.88, "coordination": 5.9, "bond_A": 2.177, "bader_charge_e": 2.23}, {"what": "H", "depth_under_the_top_layer_A": 11.48, "distances_to_those_before_A": [3.98]}]}}, "r²SCAN+rVV10_structure_with_the_dopants_in_the_top_layer": {"cell_A": [[5.901, 0.0, 0.0], [0.0, 6.483, 0.0], [0.0, 0.0, 33.6]], "fractional_positions": {"H": "0.5015 0.8692 0.7914", "O": "0.5016 0.0008 0.7780; 0.0015 0.9991 0.7722; 0.2850 0.6994 0.7425; 0.7182 0.6995 0.7425; 0.2847 0.2909 0.7393; 0.7185 0.2910 0.7393; 0.0015 0.9902 0.6976; 0.5014 0.9912 0.6967; 0.5013 0.5020 0.6731; 0.0013 0.4995 0.6706; 0.7519 0.1929 0.6372; 0.2508 0.1928 0.6372; 0.2505 0.8022 0.6361; 0.7523 0.8023 0.6361; 0.5013 0.4963 0.5971; 0.0013 0.4962 0.5962; 0.0011 0.0000 0.5779; 0.5011 0.9998 0.5773; 0.7514 0.6951 0.5386; 0.2507 0.6951 0.5386; 0.2508 0.3027 0.5382; 0.7514 0.3027 0.5382; 0.0010 0.9986 0.5017; 0.5010 0.9986 0.5017; 0.5009 0.4999 0.4791; 0.0009 0.4999 0.4788; 0.7507 0.1942 0.4419; 0.2510 0.1942 0.4419; 0.7508 0.8051 0.4418; 0.2510 0.8051 0.4418; 0.0008 0.4996 0.4033; 0.5008 0.4996 0.4032; 0.5007 0.0004 0.3829; 0.0007 0.0004 0.3829; 0.2507 0.6985 0.3439; 0.7505 0.6985 0.3439; 0.2508 0.3020 0.3439; 0.7506 0.3020 0.3439; 0.0007 0.0003 0.3068; 0.5007 0.0003 0.3068; 0.0006 0.5005 0.2844; 0.5006 0.5005 0.2844; 0.7507 0.1888 0.2434; 0.2506 0.1888 0.2434; 0.7507 0.8121 0.2434; 0.2507 0.8121 0.2434; 0.5006 0.5004 0.2086; 0.0006 0.5004 0.2086", "Ti": "0.2445 0.9988 0.7385; 0.7588 0.9988 0.7385; 0.5016 0.4986 0.7268; 0.5012 0.9964 0.6423; 0.0012 0.9959 0.6383; 0.7565 0.4964 0.6323; 0.2462 0.4965 0.6323; 0.2535 0.9988 0.5419; 0.7490 0.9988 0.5419; 0.5011 0.4987 0.5354; 0.0011 0.4988 0.5342; 0.0009 0.9996 0.4464; 0.5009 0.9994 0.4458; 0.7499 0.4996 0.4383; 0.2512 0.4996 0.4383; 0.2504 0.0010 0.3486; 0.7509 0.0010 0.3486; 0.0005 0.5008 0.3386; 0.5005 0.5008 0.3385; 0.5007 0.0004 0.2536; 0.0007 0.0004 0.2535; 0.2505 0.5004 0.2401; 0.7506 0.5004 0.2401", "Y": "0.0016 0.4976 0.7343"}}, "run_times": ["a crystal's r²SCAN+rVV10 relaxation in VASP, with steps from PET-MAD, 2 runs (6 atoms): 218 to 370 s each on 8 vCPUs (AMD EPYC, Intel Xeon).", "a search of the faces with the learned potential PET-MAD, 4 runs (36 to 72 atoms): 146 to 462 s each on 16 vCPUs (AMD EPYC).", "a film's r²SCAN+rVV10 relaxation in VASP, with steps from PET-MAD, 13 runs (36 to 73 atoms): 1,017 to 3,722 s each on 16 vCPUs (AMD EPYC, Intel Xeon).", "a crystal's r²SCAN+rVV10 relaxation in VASP, with steps from PET-MAD, 2 runs (12 to 24 atoms): 394 to 976 s each on 16 vCPUs (AMD EPYC, Intel Xeon).", "a search of the dopants' sites with the learned potential PET-MAD, 12 runs (73 atoms): 146 to 478 s each on 32 vCPUs (AMD EPYC, Intel Xeon).", "a search of the dopants' sites with the learned potential PET-MAD, 4 runs (73 atoms): 21 to 77 s each on 8 vCPUs (AMD EPYC, Intel Xeon).", "a film's single points in VASP, in r²SCAN+rVV10, r²SCAN, PBEsol and the LDA, with Bader's charges by critic2, 4 runs (72 to 73 atoms): 1,412 to 3,639 s each on 16 vCPUs (AMD EPYC, Intel Xeon).", "a film's one-shot HSE06 single point in VASP, after one in r²SCAN+rVV10, 4 runs (72 to 73 atoms): 2,162 to 3,924 s each on 16 vCPUs (AMD EPYC).", "a crystal's single points in VASP, in r²SCAN+rVV10, r²SCAN, PBEsol and the LDA, with Bader's charges by critic2, 2 runs (6 to 12 atoms): 165 to 170 s each on 8 vCPUs (AMD EPYC).", "a crystal's one-shot HSE06 single point in VASP, after one in r²SCAN+rVV10, 2 runs (6 to 12 atoms): 175 to 351 s each on 8 vCPUs (AMD EPYC).", "a crystal's r²SCAN+rVV10 relaxation in VASP, with steps from PET-MAD (40 atoms): 1,171 s on 32 vCPUs (AMD EPYC).", "a crystal's single points in VASP, in r²SCAN+rVV10, r²SCAN, PBEsol and the LDA, with Bader's charges by critic2 (40 atoms): 1,337 s on 32 vCPUs (AMD EPYC).", "a crystal's one-shot HSE06 single point in VASP, after one in r²SCAN+rVV10 (40 atoms): 751 s on 16 vCPUs (AMD EPYC).", "a molecule's r²SCAN+rVV10 relaxation in VASP, and its single points in the other functionals (3 atoms): 457 s on 16 vCPUs (AMD EPYC)."]}